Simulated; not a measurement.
{"formula": "BaEu2PdO5", "space_group": "P4/mbm", "property": "lattice thermal conductivity", "of": {"temperature_K": 300}, "method": {"name": "the phonons' Boltzmann equation with three-phonon, four-phonon and isotope scattering but none by electrons or spins, and wave-like tunnelling between branches, on forces from r²SCAN", "program": "The DFT code, phono3py 4.13 and FourPhonon 1.3, with our own scripts for the force constants", "known_error": "In our test of r²SCAN near 300 K on 44 crystals that are bonded in three dimensions, it lay typically 13% above single crystals' measured values and 50% above polycrystals', and one in ten was off by a factor of 2. None of those was a metal or a magnet, or held hydrogen."}, "notes": ["The conductivity is a mean over directions, for the perfect lattice as it is at 0 K, whether or not that survives to this temperature.", "The force constants were fitted to the forces in 34 randomly displaced supercells, without the long-range forces of Born charges, which need a gap.", "The forces are those of the ferromagnetic state that was calculated, at 0 K. Heat that the spins carry is left out, and so is their scattering of phonons. That scattering would lower the lattice's part, above all where the spins are disordered.", "In r²SCAN the crystal has no gap, or one of under 0.1 eV. Heat that electrons carry, which is most of a good metal's, is left out, and so is their scattering of phonons. In our test, InAs, InSb and black phosphorus, whose calculated gaps are under 0.1 eV, came within 13% of their measured conductivities. Cu, TiC and θ-TaN came within 15% of the lattice's part in published calculations that have that scattering, but W was 4 times as high. Al was about 2 to 3.5 times as high as published even without it. TiN, HfN, TaC and NbC, which were checked for their high values, were 4 to 9 times as high as published lattice parts.", "The strongest bonds set the cubic forces' share, which says little of a loosely held atom.", "The carriers' medians are weighted by the heat that each mode carries, and that of the free path needn't be the product of the other two. These medians follow whichever modes still carry the heat, so more scattering can raise them.", "Branches are counted from the lowest at each wavevector.", "The phonons' mesh has 441 wavevectors, and a listed mode's share of the heat is that of all its equivalent wavevectors together. The modes nearest Γ also stand for the longer waves that the mesh misses, so their shares, and those of the lowest frequencies, depend on the mesh.", "Tunnelling between branches is in the conductivity, and is left out of the shares of the heat and of the medians.", "The heat capacity and the diffusivity too are the vibrations' alone.", "The supercells' electrons are smeared by 0.2 eV, which weakens any anomaly that comes from the Fermi surface.", "Wavevectors q are in the reciprocal axes of the conventional cell.", "The remaining notes are on the crystal's structure and ground state.", "r²SCAN puts Eu's filled 4f levels too high, which narrows the gap of a compound of divalent Eu or closes it, and its volume can be 5% too small. It also binds trivalent Eu too weakly, by about 0.6 eV for each Eu atom beyond its usual error, in our test against measurement.", "Beside the open 4f shell of trivalent Ce, Eu or Yb, the gap in r²SCAN usually opens at the 4f levels, and was 4 to 8 times too narrow in our tests on five oxides.", "r²SCAN can choose the wrong magnetic order, or give one to a crystal that really has none."], "caution": "Some of these results are doubtful; see the notes after them.", "structure": {"cell": {"a": 6.651, "c": 5.909}, "sites": [["Ba", "2a", 0, 0, 0], ["Eu", "4h", 0.1752, 0.6752, 0.5], ["Pd", "2d", 0, 0.5, 0], ["O", "2b", 0, 0, 0.5], ["O", "8k", 0.358, 0.858, 0.25]], "relaxed_in": "r²SCAN", "starting_structure": "a measured one from the Crystallography Open Database"}, "values": {"conductivity_W_per_m_K": 2.2, "conductivity_by_axis_W_per_m_K": {"a": 2.1, "b": 2.1, "c": 2.5}, "isotopically_pure_conductivity_W_per_m_K": 2.2, "conductivity_in_100_nm_grains_W_per_m_K": 1.9, "conductivity_by_axis_within_one_100_nm_grain_W_per_m_K": {"a": 1.8, "b": 1.8, "c": 2.1}, "frequency_below_which_heat_is_carried_in_100_nm_grains_cm-1": {"50%": 73, "90%": 269}, "percent_of_heat_by_the_lowest_three_branches_in_100_nm_grains": 49, "lattice_thermal_diffusivity_mm2_per_s": 0.9, "isochoric_heat_capacity_MJ_per_m3_K": 2.46, "heat_carriers": {"median_free_path_nm": 7.1, "median_speed_km_per_s": 2.3, "median_lifetime_ps": 3.4, "percent_of_heat_capacity_that_carries_half_the_heat": 1.6}, "frequency_below_which_heat_is_carried_cm-1": {"50%": 57, "90%": 249}, "percent_of_heat_by_frequency_cm-1": {"0 to 50": 41, "50 to 100": 25, "100 to 150": 14, "150 to 200": 7, "200 to 250": 4, "250 to 300": 3, "300 to 350": 4, "over 350": 3}, "percent_of_heat_by_branch": {"1": 17, "2": 21, "3": 19, "4": 3, "5": 2, "6": 1, "7 to 54": 37}, "modes_that_carry_the_most_heat": [{"branch": 3, "at": "q = (0, 0, 1/9)", "equivalent_wavevectors": 2, "frequency_cm-1": 35, "speed_km_per_s": 5.3, "lifetime_ps": 25, "percent_of_heat": 4.5}, {"branch": 3, "at": "q = (1/7, 0, 1/9)", "equivalent_wavevectors": 8, "frequency_cm-1": 47, "speed_km_per_s": 4.6, "lifetime_ps": 8.1, "percent_of_heat": 4.2}, {"branch": 3, "at": "q = (1/7, 0, 0)", "equivalent_wavevectors": 4, "frequency_cm-1": 35, "speed_km_per_s": 4.7, "lifetime_ps": 11, "percent_of_heat": 3.9}, {"branch": 2, "at": "q = (1/7, 0, 0)", "equivalent_wavevectors": 4, "frequency_cm-1": 21, "speed_km_per_s": 2.8, "lifetime_ps": 26, "percent_of_heat": 3.2}, {"branch": 2, "at": "q = (1/7, 0, 1/9)", "equivalent_wavevectors": 8, "frequency_cm-1": 28, "speed_km_per_s": 2.8, "lifetime_ps": 12, "percent_of_heat": 2.5}, {"branch": 3, "at": "q = (1/7, 1/7, 1/9)", "equivalent_wavevectors": 8, "frequency_cm-1": 57, "speed_km_per_s": 4.2, "lifetime_ps": 6.3, "percent_of_heat": 2.5}, {"branch": 1, "at": "q = (1/7, 0, 1/9)", "equivalent_wavevectors": 8, "frequency_cm-1": 26, "speed_km_per_s": 2.6, "lifetime_ps": 14, "percent_of_heat": 2.5}, {"branch": 3, "at": "q = (1/7, 1/7, 0)", "equivalent_wavevectors": 4, "frequency_cm-1": 50, "speed_km_per_s": 4.5, "lifetime_ps": 8.7, "percent_of_heat": 2.3}], "heat_capacity_weighted_anharmonic_linewidth_percent_of_frequency": 3.6, "cubic_forces_at_classical_thermal_displacements_percent_of_harmonic": 17, "four_phonon_percent_of_heat_carrying_phonons_scattering": 11, "tunnelling_percent_of_conductivity": 19}, "ground_state": {"method": "r²SCAN", "program": "dft", "energy_above_hull_meV_per_atom": 0, "magnetic_order": "ferromagnetic", "kind_of_order_is_decided_in_this_method": false}, "notes_on_the_results": {"notes": ["The conductivity would be 12% higher without four-phonon scattering, and unchanged in the relaxation-time approximation.", "Our own correction for the longest sound waves, which phono3py's mesh samples poorly, gives 10% of the conductivity.", "The grains' walls are taken to scatter every phonon. The conductivity in grains includes 0.42 W/(m K) of tunnelling, which was calculated again with the walls' scattering added to the modes' widths. The values by axis within one grain include tunnelling.", "Tunnelling isn't calculated again for the mean values without four-phonon scattering and with one isotope of each element, but is held at 0.42 W/(m K).", "By the fitted force constants, the lowest optical mode at Γ is 66 cm⁻¹, moving the atoms mostly perpendicular to c, with 100% of its kinetic energy on Eu; and the lowest mode of the waves that double the cell, at X, is 60 cm⁻¹, moving the atoms mostly along c, with 43% of its kinetic energy on Eu and 41% on Ba. A mode can be low because its atoms are heavy, so these shares needn't show which atom is held most loosely.", "The fitted force constants give no imaginary phonon.", "Its harmonic spectrum, by frozen waves, isn't settled, since shifts of the atoms by about 0.003 Å changed the energy or the moments by more than harmonic forces allow. So its stability isn't known, and the same may have spoilt the numbers here.", "The remaining notes are on the crystal's structure and ground state.", "Its Eu has a moment of about 6 μB, which marks it as trivalent, or nearly so. The real trivalent ion has no moment in its ground state, since its orbital moment, which is left out here, cancels its spin. r²SCAN also puts its one empty majority-spin 4f level at or just above the Fermi level, which closes any real gap or makes it far too narrow.", "The magnetic order is undecided, since an order that lay near or below parallel spins in rougher runs has no final run on this structure.", "A distortion to a lower symmetry shifts atoms by up to 0.03 Å, which is averaged out in the structure that is given."]}, "run_times": {"this_property": ["Drawing of randomly displaced supercells: 3 s on 4 vCPUs (AMD EPYC).", "r²SCAN single point, 36 runs (spin-polarised): from 3.5 min (108 atoms, 12 k-points) to 19 min (180 atoms, 18 k-points) on 16 vCPUs, summing to 5.8 h.", "r²SCAN single point, 2 runs (180 atoms, spin-polarised): 9.3 min (12 k-points) and 13 min (18 k-points) on 32 vCPUs (AMD EPYC).", "phono3py and FourPhonon, phonon Boltzmann transport with three-phonon scattering and randomly sampled four-phonon processes, after a fit of force constants to given forces (18 atoms, 441 three-phonon q-points): 3.3 min on 16 vCPUs (AMD EPYC).", "Together these used 106 vCPU-hours."]}}